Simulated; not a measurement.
{"film": "amorphous Ga–Sn oxide (Ga:Sn = 1:1)", "defect": "one added H", "series": "Added H atoms in amorphous Ga–Sn oxide (Ga:Sn = 1:1), from site to site", "method": "Plane-wave PAW DFT in our DFT code, at the one k-point (¼, ¼, ¼) and at the film's own fixed lattice. r²SCAN found the structures, with the middle of a smooth cutoff at 330 eV in the searches and then at 540 eV. HSE06, DD-PBE0 and HISS are single points at those structures, at 510 eV. DD-PBE0 has 1/ε∞ = 0.279 of exact exchange, by the film's calculated ε∞, and HISS is a double range-separated hybrid. An even number of electrons was relaxed without spin, and then tested for a lower magnetic state in r²SCAN, but in the hybrids only at saddles with a narrow gap. \"HSE06, relaxed\" is no single point, but has each structure converged again in HSE06. At each charge DFT relaxed starting structures about the site, and for a full shell that stayed there a learned potential proposed more. The lowest form at the site was taken, which needn't be the lowest in the cell. Where hops were searched, it then settled, step by step, into any lower minimum that it reaches with its electrons kept, either over less than 0.2 eV or, if that minimum is no hop away, by a way no higher than its lowest hop. Values are for the settled form unless they say otherwise. H was searched throughout one sphere, of radius 3.5 Å about an O, so its forms lie at different places. At +1 it's a hydroxyl. At −1 it was searched as H⁻ on metal, and separately as a hydroxyl beside two electrons that metals trap within 4.2 Å of the H, and a level takes the lower of those in each method unless it says otherwise. That second search mostly began by drawing two metals together as the O between them made way, or by making room for a lone pair on any Sn, Sb or Ge. It had no learned potential, hops or settling, so how fast its form arises is unknown, and charge 0 wasn't started from it. A hop moves an O or H by over 1.5 Å to another site, or changes what an H is bonded to. It keeps any trapped electrons at every minimum and saddle on its way, and in r²SCAN has a barrier back of at least 0.15 eV. Its barrier is r²SCAN's highest saddle over the start, with no zero-point energy or correction for images. Where it has several, those within 0.1 eV of that one were tested too, and some lower ones, as where its prefactor is large. Its rate adds the waiting time over any of them that lengthens the wait by a quarter or more in some method. An untested one may still be the slowest. A rate is along that one way, and counts no time in any minimum but the start. A hop's end may fall further. A single hop may be undone, so these aren't the activation energies of diffusion. Climbing-image nudged elastic bands (NEBs) ran towards the likeliest neighbouring minima. A saddle was sought at each hump, and any that converged was relaxed down both sides, until saddles, or NEBs with no hump, joined the two ends, or a few rounds had run. The lowest hops found are given, with each sort of end in turn. Rates are from harmonic transition-state theory with quantum modes and no thermal expansion, times Skodje and Truhlar's tunnelling factor for a parabolic barrier. A prefactor is one saddle's rate divided by exp(−barrier/kT), so it includes the zero-point energy, which the barrier leaves out. Every method's rate has r²SCAN's prefactor, in which any other mode within 15 cm⁻¹ of zero counts as 15. The modes are the whole cell's, at the lower cutoff. Structures and charges are r²SCAN's. A metal counts as bonded to O and to H within 2.35 and 2.2 Å for Ga and 2.6 and 2.35 Å for Sn. A bond to O is broken or made if it passes that by 0.15 Å on both sides. Coordinates are in Å from the O, the vacant site, the H or the middle of two H.", "film's_making": "The film is modelled by 6 cubic and periodic cells of 154 atoms, with no surface and no hydrogen of their own. They're fully oxidised (Ga at +3, Sn at +4), so no cation dopes them, and they have no carriers. A learned potential cooled each from a melt, at 30 K/ps from 1,900 to 700 K, at no pressure. Its cations began mixed at random, and cells so small can't show whether they would separate. r²SCAN relaxed the cells to zero pressure, though a cube keeps a shear stress, mostly of 1 to 2 GPa, and aged them: it put a vacancy (neutral, and +2) or a proton at each O, or a hydride beside each metal atom, relaxed, undid that and relaxed again, and kept forms that were over 0.04 eV lower with no O–O or metal–metal bond. A wider search can still find lower ones. A sputtered or ALD film isn't made so, and its structure may differ.", "known_errors": "A random sample of defects was repeated, across some tens of amorphous oxides of In or Sn with various other cations. At the same structures, 55 r²SCAN barriers differed in VASP by 0.04 eV (root mean square; 5% of their mean). Against the RPA at the same structures, 227 barriers differed by 14% of their mean in r²SCAN, 8% in HSE06, 7% in DD-PBE0 and 18% in HISS (root mean squares). On average r²SCAN's were 7% lower, and HISS's 7% higher. The following tests are of the same methods in amorphous In–Ga–Zn oxides, and not in this film. At 34 sites r²SCAN's search was repeated with twice the effort and another seed. Of their 50 lowest barriers, 37 stayed within 0.05 eV. The rest moved by a median of 24%, and three several-fold, mostly as the defect began in another form. At the full cutoff and with opposite finite differences, 12 hops' r²SCAN prefactors moved by 0.08 of a decade (root mean square; 20%), but the harmonic approximation itself wasn't tested. Converged again in cells eight times as large, in r²SCAN at the lower cutoff, 61 barriers moved by 0.10 eV (root mean square; 12% of their mean), and most where the defect rearranges the film widely. Nine more had saddles whose filled level lay over r²SCAN's conduction edge or within 0.3 eV of it, and at least four of those ionised. Even with their electrons kept at the defect, the nine fell by 25% on average (17% in HSE06 at those structures), and two by over 75%. ", "lab_check": "Nothing that this method gives for defects in this film has been checked against measurements. Against six measured amorphous oxides with Sn or Mg, HSE06's gaps were on average 31% too narrow, and HISS's and DD-PBE0's 12 and 15% off (root mean squares). What follows is of the same method in oxides of In, Ga and Zn alone. We found no measurement of single hops in a film, or of H⁻'s, so only H⁺'s long-range diffusion was tested. For H⁺ in crystalline In₂O₃, HSE06's diffusivity at 450 °C was 6 times the measured one, within our bar of 30 times, but its activation energy was 44% (0.21 eV) too high, which misses our bar of 25%. In amorphous InGaZnO₄, HSE06's diffusivity (a geometric mean of eight cells) was off from four measured ones by a factor of 12 (from the logarithms' root mean square), within the bar of 30, being about 12 times too low at 100 °C and 19 times too high at 400. Its activation energy was 54% (0.44 eV) over the slope through those four, which misses the bar of 25%, and the other methods' were 46 to 68% over. The search was widened after the first comparison, in which HSE06 had a factor of 14 and 61%. The four are from one study, by way of a later paper's figure, of films rich in H whose ratio we took to be 1:1:1, and don't lie on one line: deuterium's slope up to 200 °C is 0.89 eV, and H's from 300 °C is 1.29. In crystalline ZnO, where we set no bar as measured slopes disagree, HSE06's diffusivity at 300 °C was about 85 times two measured ones, which traps may lower. Models of films' anneals and transistors' drift that were built on like calculations have missed their tests against measurements.", "cell": {"atoms": "Ga28 Sn28 O98", "side_Å": 12.47, "film's_density_g/cm³": 5.95}, "site": "cell 3, site 62, an O that was chosen at random, apart from its cell's others", "charges": [{"charge": "+1", "start": {"hydrogen_is": "a hydroxyl", "hydrogen": [{"nearest_O_Å": 0.976, "next_O_Å": 2.05, "between_those_O_Å": 3.0, "nearest_O's_metals": "Sn at 2.12 Å (6 O), Sn at 2.13 Å (5 O)", "Bader_charge_e": 0.6}]}, "search": "32 relaxations at neighbouring places, 38 NEBs and 41 saddles", "hops": [{"hop": "the proton moves to another O", "saddles_on_the_way": 1, "at_the_highest": "a rearrangement on the way", "H_moves_Å": [2.19], "film's_change": {"furthest_move": "O by 0.64 Å", "move_over_0.5_Å": "2 O", "bonds_broken": "1 Ga–O and 1 Sn–O", "bonds_made": "1 Ga–O"}, "saddle": {"its_unstable_mode_moves_most": "O", "hydrogen": [{"nearest_O_Å": 0.98, "next_O_Å": 2.18, "between_those_O_Å": 3.08, "nearest_O's_metals": "Ga at 1.93 Å (4 O), Sn at 2.20 Å (6 O)", "Bader_charge_e": 0.6}], "moving_O's_metals": "Sn at 2.00 Å (6 O), Sn at 2.02 Å (5 O)", "imaginary_wavenumber_cm⁻¹": 102}, "end": {"hydrogen_is": "a hydroxyl", "hydrogen": [{"nearest_O_Å": 1.047, "next_O_Å": 1.39, "between_those_O_Å": 2.42, "nearest_O's_metals": "Ga at 1.91 Å (5 O), Sn at 1.98 Å (5 O)", "Bader_charge_e": 0.63}]}, "end_over_the_start_eV": {"r²SCAN": 0.35, "HSE06": 0.27, "DD-PBE0": 0.26, "HISS": 0.22}, "barrier_eV": {"HSE06": 0.62, "DD-PBE0": 0.63, "HISS": 0.67}, "barrier's_range_across_methods": {"eV": 0.06, "percent_of_their_mean": 10}, "zero-point_change_eV": -0.01, "rates": {"100 °C": {"prefactor_THz": 7.3, "log10_of_the_rate_per_second": {"r²SCAN": 4.6, "HSE06": 4.4, "DD-PBE0": 4.4, "HISS": 3.8}, "range_in_decades": 0.8, "H's_rate_over_D's": 1.0}, "250 °C": {"prefactor_THz": 7.2, "log10_of_the_rate_per_second": {"r²SCAN": 7.0, "HSE06": 6.8, "DD-PBE0": 6.8, "HISS": 6.4}, "range_in_decades": 0.6, "H's_rate_over_D's": 1.0}, "400 °C": {"prefactor_THz": 7.2, "log10_of_the_rate_per_second": {"r²SCAN": 8.3, "HSE06": 8.2, "DD-PBE0": 8.1, "HISS": 7.8}, "range_in_decades": 0.5, "H's_rate_over_D's": 1.0}}}, {"hop": "the proton moves to another O", "saddles_on_the_way": 1, "H_moves_Å": [2.08], "film's_change": {"furthest_move": "O by 0.66 Å", "move_over_0.5_Å": "1 O", "bonds_broken": "2 Ga–O", "bonds_made": "1 Ga–O and 1 Sn–O"}, "saddle": {"its_unstable_mode_moves_most": "H", "hydrogen": [{"nearest_O_Å": 1.176, "next_O_Å": 1.28, "between_those_O_Å": 2.33, "nearest_O's_metals": "Ga at 1.85 Å (5 O), Sn at 2.05 Å (5 O)", "Bader_charge_e": 0.6}], "atoms_within_3.5_Å_of_the_moving_H_xyz": "H 0.00 0.00 0.00; O 0.28 1.13 -0.15; O -0.17 -0.92 0.88; Sn 0.83 0.69 1.78; Ga -1.32 2.03 -0.31; O -2.33 -0.04 -0.78; Sn -1.77 -1.82 0.02; O 2.49 -0.29 1.57; O 0.63 -0.71 -2.90; O -0.58 -2.95 -1.13; O -0.68 1.00 3.02; O 2.42 -2.14 -0.45; O -2.50 1.92 1.10; O 2.76 0.73 -1.83; O -2.99 -0.89 1.58", "imaginary_wavenumber_cm⁻¹": 968}, "end": {"hydrogen_is": "a hydroxyl", "hydrogen": [{"nearest_O_Å": 0.971, "next_O_Å": 2.39, "between_those_O_Å": 3.25, "nearest_O's_metals": "Ga at 1.91 Å (5 O), Sn at 2.08 Å (5 O)", "Bader_charge_e": 0.61}]}, "end_over_the_start_eV": {"r²SCAN": 0.22, "HSE06": 0.29, "DD-PBE0": 0.31, "HISS": 0.39}, "barrier_eV": {"HSE06": 0.8, "DD-PBE0": 0.84, "HISS": 0.96}, "barrier's_range_across_methods": {"eV": 0.22, "percent_of_their_mean": 26}, "zero-point_change_eV": -0.13, "rates": {"100 °C": {"prefactor_THz": 460.0, "log10_of_the_rate_per_second": {"r²SCAN": 4.6, "HSE06": 3.8, "DD-PBE0": 3.4, "HISS": 1.7}, "range_in_decades": 2.9, "H's_rate_over_D's": 4.6}, "250 °C": {"prefactor_THz": 120.0, "log10_of_the_rate_per_second": {"r²SCAN": 6.9, "HSE06": 6.4, "DD-PBE0": 6.0, "HISS": 4.8}, "range_in_decades": 2.1, "H's_rate_over_D's": 2.9}, "400 °C": {"prefactor_THz": 64.0, "log10_of_the_rate_per_second": {"r²SCAN": 8.2, "HSE06": 7.8, "DD-PBE0": 7.5, "HISS": 6.6}, "range_in_decades": 1.6, "H's_rate_over_D's": 2.3}}}, {"hop": "the proton moves to another O", "saddles_on_the_way": 1, "at_the_highest": "H turns on its O", "H_moves_Å": [1.33], "film's_change": {"furthest_move": "O by 0.46 Å", "bonds_broken": "1 Ga–O", "bonds_made": "1 Ga–O"}, "saddle": {"its_unstable_mode_moves_most": "H", "hydrogen": [{"nearest_O_Å": 0.968, "next_O_Å": 1.87, "between_those_O_Å": 2.67, "nearest_O's_metals": "Sn at 2.13 Å (5 O), Sn at 2.14 Å (6 O)", "Bader_charge_e": 0.55}], "imaginary_wavenumber_cm⁻¹": 141}, "end": {"hydrogen_is": "a hydroxyl", "hydrogen": [{"nearest_O_Å": 1.018, "next_O_Å": 1.59, "between_those_O_Å": 2.6, "nearest_O's_metals": "Sn at 2.16 Å (6 O), Ga at 2.16 Å (5 O), Sn at 2.22 Å (6 O)", "Bader_charge_e": 0.62}]}, "end_over_the_start_eV": {"r²SCAN": 0.14, "HSE06": 0.16, "DD-PBE0": 0.18, "HISS": 0.23}, "barrier's_range_across_methods": {"eV": 0.07, "percent_of_their_mean": 8}, "zero-point_change_eV": -0.02, "rates": {"100 °C": {"prefactor_THz": 7.4, "log10_of_the_rate_per_second": {"r²SCAN": 1.4, "HSE06": 1.4, "DD-PBE0": 1.2, "HISS": 0.5}, "range_in_decades": 1.0, "H's_rate_over_D's": 1.1}, "250 °C": {"prefactor_THz": 7.4, "log10_of_the_rate_per_second": {"r²SCAN": 4.7, "HSE06": 4.7, "DD-PBE0": 4.5, "HISS": 4.0}, "range_in_decades": 0.7, "H's_rate_over_D's": 1.1}, "400 °C": {"prefactor_THz": 7.4, "log10_of_the_rate_per_second": {"r²SCAN": 6.5, "HSE06": 6.5, "DD-PBE0": 6.4, "HISS": 6.0}, "range_in_decades": 0.5, "H's_rate_over_D's": 1.1}}}], "notes": ["At the start, relaxing in HSE06 led to another structure, with a move of 1.0 Å, so that has no value."]}, {"charge": "−1", "start": {"hydrogen_is": "H on metal", "hydrogen": [{"nearest_O_Å": 2.109, "its_metals": "Sn at 1.69 Å (6 O)", "Bader_charge_e": -0.33}]}, "search": "22 relaxations at neighbouring places, 11 NEBs and 16 saddles", "ionising": "It can give electrons to the conduction band, as it becomes a hydroxyl. In r²SCAN the lowest such way found has its top 0.46 eV over the start. That is only an upper bound, and has no rate, since the band lies well over its true edge at this k-point. That way is lower than any hop that was found at this charge, so in r²SCAN it would probably ionise first.", "hops": [{"hop": "from H on metal to a hydroxyl", "saddles_on_the_way": 1, "H_moves_Å": [3.45], "film's_change": {"furthest_move": "O by 0.66 Å", "move_over_0.5_Å": "1 O"}, "saddle": {"its_unstable_mode_moves_most": "H", "hydrogen": [{"nearest_O_Å": 1.488, "its_metals": "Sn at 1.70 Å (5 O), Sn at 2.25 Å (6 O)", "Bader_charge_e": -0.06}], "atoms_within_3.5_Å_of_the_moving_H_xyz": "H 0.00 0.00 0.00; O -0.05 -1.47 -0.23; Sn -1.01 1.20 0.65; Sn 1.48 -0.79 -1.50; O 2.52 -0.39 0.30; O -2.54 -0.19 0.36; O 1.80 1.33 -1.39; O -0.49 0.44 2.59; Sn -1.85 -2.18 0.01; O 0.17 -0.52 -2.94; O -1.76 2.64 -0.61; O -0.32 3.02 1.44; Ga 3.21 1.38 0.06", "imaginary_wavenumber_cm⁻¹": 862}, "end": {"hydrogen_is": "a hydroxyl", "hydrogen": [{"nearest_O_Å": 0.98, "next_O_Å": 1.82, "between_those_O_Å": 2.74, "nearest_O's_metals": "Sn at 1.99 Å (6 O), Sn at 2.35 Å (6 O)", "Bader_charge_e": 0.61}], "trapped_electrons": {"of_the_highest_filled_level": "Sn with 4 O has 34% (and gains 0.96 e)"}}, "end_over_the_start_eV": {"r²SCAN": -0.52, "HSE06": -0.55, "DD-PBE0": -0.51, "HISS": -0.36, "HSE06, relaxed": -0.56}, "barrier_eV": {"HSE06": 1.05, "DD-PBE0": 1.07, "HISS": 1.14, "HSE06, relaxed": 1.05}, "barrier's_range_across_methods": {"eV": 0.11, "percent_of_their_mean": 11}, "zero-point_change_eV": -0.07, "rates": {"100 °C": {"prefactor_THz": 310.0, "log10_of_the_rate_per_second": {"HSE06": 0.3, "DD-PBE0": 0.0, "HISS": -1.0, "HSE06, relaxed": 0.3}, "range_in_decades": 1.3, "H's_rate_over_D's": 2.3}, "250 °C": {"prefactor_THz": 180.0, "log10_of_the_rate_per_second": {"HSE06": 4.1, "DD-PBE0": 3.9, "HISS": 3.2, "HSE06, relaxed": 4.1}, "range_in_decades": 0.9, "H's_rate_over_D's": 1.8}, "400 °C": {"prefactor_THz": 150.0, "log10_of_the_rate_per_second": {"HSE06": 6.3, "DD-PBE0": 6.1, "HISS": 5.6, "HSE06, relaxed": 6.3}, "range_in_decades": 0.7, "H's_rate_over_D's": 1.6}}, "notes": ["At the saddle, in r²SCAN, the highest filled level lies over the conduction edge or within 0.3 eV of it, so in a larger cell the band may take its electrons.", "At the end, in r²SCAN, the highest filled level lies over the conduction edge or within 0.3 eV of it, so in a larger cell the band may take its electrons."]}, {"hop": "from H on metal to a hydroxyl", "saddles_on_the_way": 1, "H_moves_Å": [2.21], "film's_change": {"furthest_move": "Ga by 0.61 Å", "move_over_0.5_Å": "1 Ga", "bonds_broken": "1 Sn–O", "bonds_made": "1 Ga–O"}, "saddle": {"its_unstable_mode_moves_most": "H", "hydrogen": [{"nearest_O_Å": 1.363, "next_O_Å": 2.4, "between_those_O_Å": 2.63, "nearest_O's_metals": "Ga at 1.86 Å (4 O), Ga at 1.97 Å (5 O), Ga at 2.02 Å (5 O)", "its_metals": "Sn at 1.76 Å (4 O)", "Bader_charge_e": 0.1}], "imaginary_wavenumber_cm⁻¹": 1194}, "end": {"hydrogen_is": "a hydroxyl", "hydrogen": [{"nearest_O_Å": 0.986, "next_O_Å": 1.61, "between_those_O_Å": 2.47, "nearest_O's_metals": "Ga at 1.87 Å (5 O), Ga at 1.97 Å (5 O)", "Bader_charge_e": 0.59}], "trapped_electrons": {"of_the_highest_filled_level": "Sn with 3 O has 32% (and gains 1.05 e)"}}, "end_over_the_start_eV": {"r²SCAN": 0.63, "HSE06": 0.57, "DD-PBE0": 0.62, "HISS": 0.77, "HSE06, relaxed": 0.48}, "barrier_eV": {"HSE06": 1.33, "DD-PBE0": 1.38, "HISS": 1.55, "HSE06, relaxed": 1.32}, "barrier's_range_across_methods": {"eV": 0.27, "percent_of_their_mean": 19}, "zero-point_change_eV": -0.08, "rates": {"100 °C": {"prefactor_THz": 390.0, "log10_of_the_rate_per_second": {"HSE06": -3.4, "DD-PBE0": -4.0, "HISS": -6.3, "HSE06, relaxed": -3.3}, "range_in_decades": 3.0, "H's_rate_over_D's": 3.4}, "250 °C": {"prefactor_THz": 140.0, "log10_of_the_rate_per_second": {"HSE06": 1.3, "DD-PBE0": 0.9, "HISS": -0.7, "HSE06, relaxed": 1.4}, "range_in_decades": 2.1, "H's_rate_over_D's": 2.1}, "400 °C": {"prefactor_THz": 94.0, "log10_of_the_rate_per_second": {"HSE06": 4.0, "DD-PBE0": 3.6, "HISS": 2.4, "HSE06, relaxed": 4.1}, "range_in_decades": 1.7, "H's_rate_over_D's": 1.8}}, "notes": ["At the saddle, in r²SCAN, the highest filled level lies over the conduction edge or within 0.3 eV of it, so in a larger cell the band may take its electrons.", "At the end, in r²SCAN, the highest filled level lies over the conduction edge or within 0.3 eV of it, so in a larger cell the band may take its electrons."]}]}], "note_on_the_runs": "A run of rough relaxations has up to four, with the time of all and the steps of the longest.", "run_times": ["rough r²SCAN relaxations of a search, in our DFT code, 16 runs (155 atoms): 226 to 1,413 s each on 4 vCPUs (AMD EPYC, Intel Xeon).", "rough r²SCAN bands, with their saddles and descents, in our DFT code, 49 runs (155 atoms): 140 to 5,134 s each on 4 vCPUs (AMD EPYC, Intel Xeon).", "r²SCAN saddle search and single point, in our DFT code, 6 runs (155 atoms): 190 to 602 s each on 8 vCPUs (AMD EPYC, Intel Xeon).", "single points in HSE06, DD-PBE0, HISS, with the search for lower states, in our DFT code, 10 runs (155 atoms): 38 to 96 s each on one H100.", "HSE06 saddle search and single point, in our DFT code, 5 runs (155 atoms): 27 to 43 s each on one H100.", "r²SCAN relaxation and single point, in our DFT code, 5 runs (155 atoms): 162 to 301 s each on 8 vCPUs (AMD EPYC, Intel Xeon).", "HSE06 relaxation and single point, in our DFT code, 5 runs (155 atoms): 22 to 26 s each on one H100.", "the whole cell's rough r²SCAN force constants, by finite differences, in our DFT code, 7 runs (155 atoms): 135 to 179 s each on one H100."]}